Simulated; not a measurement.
{"formula": "YV2Co2", "space_group": "I4/mmm", "property": "Bader charges", "method": {"name": "r²SCAN, with Bader's analysis of the density", "program": "our DFT code", "known_error": "In our tests on over 100 crystals, our DFT code's and VASP's mean charges of an element differed by 0.01 e in the median, and by about 0.3 e at most, in perchlorates, where our DFT code's match a calculation with all the electrons."}, "notes": ["A Bader charge is not an oxidation state: in a salt it's usually smaller, and in an alloy it also counts how the atoms share the space.", "Our own script averages the atoms' charges, and gives any maximum of the density on a bond between two like atoms of a non-metal or metalloid to those atoms.", "Electrons between the atoms, as in an electride, count as an atom's unless the density has a maximum there.", "The remaining notes are on the crystal's structure and ground state.", "r²SCAN puts the magnetic metals Cr, Fe and Co too low in energy beside many of their compounds, so one that has been made can seem unstable, most of all where that element is among its competing phases."], "values": {"mean_charges_e": {"Y": 1.63, "V": 0.69, "Co": -1.51}, "mean_basin_volumes_Å3": {"Y": 14.9, "V": 12.1, "Co": 19.0}}, "structure": {"cell": {"a": 4.02, "c": 9.542}, "sites": [["Y", "2a", 0, 0, 0], ["V", "4d", 0, 0.5, 0.25], ["Co", "4e", 0, 0, 0.3723]], "relaxed_in": "r²SCAN", "starting_structure": "a calculated one from the Alexandria database"}, "ground_state": {"method": "r²SCAN", "program": "our DFT code", "energy_above_hull_meV_per_atom": 95, "magnetic_order": "none"}, "run_times": {"this_property": ["Our DFT code, r²SCAN single point with Bader charges (5 atoms, 1,152 k-points): 9 s on 4 vCPUs (AMD EPYC)."]}}